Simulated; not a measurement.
{"formula": "SnGe2S6", "space_group": "C2/c", "property": "effective masses", "method": {"name": "r²SCAN+rVV10 without spin–orbit coupling or phonons, as the bare bands' conductivity masses, averaged over each edge's carriers at 300 K", "program": "The DFT code and BoltzTraP2 26.3.1", "known_error": "In our tests against HSE06 with spin–orbit coupling, r²SCAN's mean masses were 8% off for the electrons of 12 semiconductors and 13% off for the holes of nine, which were mostly too light."}, "notes": ["A carrier's mass is the harmonic mean over directions.", "The distance to the next band is the least at one k-point, among the states within 0.1 eV of the edge.", "Coordinates of k are in the reciprocal axes of the conventional cell.", "The remaining notes are on the crystal's structure and ground state.", "The gap in r²SCAN+rVV10 is typically 20 to 30% too narrow, by our tests."], "structure": {"cell": {"a": 12.856, "b": 12.765, "c": 5.925, "beta": 115.66}, "sites": [["Sn", "4e", 0, 0.1976, 0.25], ["Ge", "8f", 0.2077, 0.4192, 0.3246], ["S", "8f", 0.1086, 0.0833, 0.6035], ["S", "8f", 0.1258, 0.2783, 0.0956], ["S", "8f", 0.1459, 0.4288, 0.6191]], "relaxed_in": "r²SCAN+rVV10", "starting_structure": "a calculated one from the Alexandria database"}, "values": {"electron_mass_mₑ": 0.59, "electron_masses_by_direction_mₑ": {"at 7° from the normal to the bc plane": 0.39, "along b": 0.69, "at 7° from c": 0.92}, "electron_density_of_states_mass_mₑ": 0.55, "effective_density_of_conduction_states_at_300_K_per_cm3": 1e+19, "conduction_bottom_at": "Γ", "distance_to_the_next_conduction_band_eV": 0.58, "hole_mass_mₑ": 1.8, "hole_masses_by_direction_mₑ": {"at 8° from the normal to the bc plane": 1.3, "along b": 1.6, "at 8° from c": 3.7}, "hole_density_of_states_mass_mₑ": 2.7, "effective_density_of_valence_states_at_300_K_per_cm3": 1.1e+20, "valence_top_at": "near k = (0.6, 0.02, −0.29)", "distance_to_the_next_valence_band_eV": 0.03}, "ground_state": {"method": "r²SCAN+rVV10", "program": "dft", "energy_above_hull_meV_per_atom": 66, "magnetic_order": "none"}, "run_times": {"this_property": ["r²SCAN+rVV10 single point with band energies, 5 runs (18 atoms, 24 k-points): from 10 s (bands at 46 k-points) to 27 s (bands at 320 k-points) on 16 vCPUs (AMD EPYC), summing to 1.8 min.", "r²SCAN+rVV10 single point with band energies, 2 runs (18 atoms, 24 k-points): 13 s (bands at 5 k-points) and 13 s (bands at 1 k-point) on 4 vCPUs (AMD EPYC).", "BoltzTraP2, band interpolation and Boltzmann transport (18 atoms, 6 bands, 545 irreducible k-points): 20 s on 4 vCPUs (AMD EPYC).", "Together these used 31 vCPU-minutes."]}}